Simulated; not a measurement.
{"formula": "Ba4Sn2F", "space_group": "I4/mmm", "property": "plasma frequency and Fermi velocity", "method": {"name": "r²SCAN", "program": "The DFT code and BoltzTraP2 26.3.1", "known_error": "In our tests on 28 metals, its plasma frequencies missed the measured ones by 13% in the median and were mostly too high, most of all in the magnets Fe and FeSn, at 1.7 and 2.6 times the measured."}, "notes": ["BoltzTraP2 interpolated the bands from 210 irreducible k-points. The sums over the Fermi surface are at 300 K, without spin–orbit coupling. The plasma frequency is Drude's, unscreened. All electrons are taken to have one mean free path λ, which isn't calculated. Correlations that make electrons heavier are left out."], "structure": {"cell": {"a": 5.35, "c": 18.894}, "sites": [["Ba", "4c", 0, 0.5, 0], ["Ba", "4e", 0, 0, 0.1824], ["Sn", "4e", 0, 0, 0.3694], ["F", "2a", 0, 0, 0]], "relaxed_in": "r²SCAN", "starting_structure": "a calculated one from the Alexandria database"}, "values": {"plasma_frequency_eV": 2.04, "rms_fermi_velocity_1e5_m_per_s": 3.41, "resistivity_times_mean_free_path_1e-16_ohm_m2": 41.7, "lowest_plasma_frequency_eV": 1.59, "highest_plasma_frequency_eV": 2.24, "resistivity_times_mean_free_path_along_best_axis_1e-16_ohm_m2": 35.6, "resistivity_times_mean_free_path_along_worst_axis_1e-16_ohm_m2": 63.0}, "ground_state": {"method": "r²SCAN", "program": "dft", "energy_above_hull_meV_per_atom": 83, "magnetic_order": "none"}, "notes_on_the_results": {"notes": ["The plasma frequency is 2.24 eV in the ab plane and 1.59 along c, with a root mean square of 2.04. On their own k-mesh, these sums have 0.53 states per eV and atom at the Fermi level.", "The resistivity times λ is 35.6 × 10⁻¹⁶ Ω m² in the ab plane and 63.0 along c, with a harmonic mean of 41.7."]}, "run_times": {"this_property": ["r²SCAN single point with band energies, 2 runs (7 atoms, 243 k-points): 14 s (bands at 38 k-points) and 18 s (bands at 87 k-points) on 4 vCPUs (AMD EPYC).", "r²SCAN single point with band energies, 3 runs (7 atoms, 243 k-points): from 8 s (bands at 210 k-points) to 14 s (bands at 320 k-points) on 16 vCPUs (AMD EPYC), summing to 34 s.", "BoltzTraP2, band interpolation and Boltzmann transport, 3 runs (7 atoms, 5 bands): from 2 s (38 irreducible k-points) to 3 s (210 irreducible k-points) on 4 vCPUs (AMD EPYC), summing to 7 s.", "Together these used 12 vCPU-minutes."]}}